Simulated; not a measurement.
{"fragment": "H", "formula": "H", "covered_by": "I*, 7 in the cell, or 6.2 a nm²", "face": "Mo(110)", "about": "Part of a network of reactions for the thermal atomic layer deposition of Mo on itself. The slab was cut from the crystal at rev-vdW-DF2's lattice (a = 3.149 Å), and is 6.7 Å thick, with its lowest 50% of atoms held. In rev-vdW-DF2's tests of this slab with Cl, CO and an adatom, a finer k-mesh than the energies' moved an energy of adsorption by up to 0.03 eV (1.5%), a wider cell (where the site was the same) by 0.02 eV (0.8%), and more held layers by 0.02 eV (0.9%), where the percentages are of those energies' mean size. ", "method": "Plane-wave PAW DFT in our DFT code. rev-vdW-DF2 made the structures and vibrations, from starts that learned potentials proposed, and r²SCAN+rVV10, optB88-vdW and RPBE are single points on those structures. optB88-vdW is close kin to rev-vdW-DF2, so their agreement shows little. RPBE has no dispersion, so it binds large fragments too weakly, to the slab and to each other. A star marks what is adsorbed. Energies are electronic, with no zero-point energy unless they say so. PET-MAD ran with D3 dispersion. The slab is Mo64, with its lowest 32 atoms held, in a cell of 1.12 nm² by 22.5 Å, with a dipole correction. Its k-mesh is 2×2 shifted for structures and 3×3 for energies, which are extrapolated from a Gaussian smearing of 0.2 eV. Each energy had a search for lower electronic states. rev-vdW-DF2's also tested for a magnet, and the other methods have spin only where it found one. In a bond or a structure the slab's atoms are marked (s) and the layer's (l), and z is from the slab's highest atom under the layer alone. Atoms count as bonded within 1.22 times the sum of their covalent radii plus 0.1 Å, and hollows of different stacking aren't told apart. Wavenumbers are with the slab held still, so by the reduced mass the stretch of a bond to one of its atoms is too low, by up to about half where that atom is much the lighter. The layer is held still too, so the stretch of a heavy atom's bond to one of its light atoms can be several times too low. The layer's copies are spectators, and whatever the equation names is added to them. Every structure has that same count, which stay whole on the slab but are arranged anew, and its energy is taken against the layer alone, as its own search arranged it, which needn't be the lowest way. What is added can squeeze the spectators into the rest of a small cell, which can cost more than on a wide face at this coverage. Only a metal atom that is added, bare or in a complex, may bond to spectators, and not if one of its ligands is their like. Any other bond to one counts as another species, and so as another step. Whether such a layer would form, or last at a process's temperature, isn't tested here.", "the_layer_alone_in_rev-vdW-DF2": {"copies_by_their_bonds": {"I to 3 Mo": 6, "I to 4 Mo": 1}}, "known_errors": ["Against 9 binding energies of H, O and small molecules on Ru, Rh and Ir, derived from measurements, the mean absolute error was 0.33 eV (29% of the mean size) in rev-vdW-DF2, 0.49 (43%) in r²SCAN+rVV10, 0.33 (29%) in optB88-vdW and 0.29 (25%) in RPBE. In rev-vdW-DF2, all of them were too strong. RPBE's error is mostly that of NH₃ and two alkanes, which it binds too weakly or not at all. In rev-vdW-DF2, 7 differences between them of over 0.2 eV (0.61 on average) were 25% off, and 100% had the right sign. So rev-vdW-DF2 missed our pass mark (0.2 eV and 25%, with differences under 50% off and 85% right in sign). Trends between faces are barely tested. No measured case had a halogen, a precursor or a large ligand, or was on Mo or a compound.", "That check is of clean faces. Among spectators only two values were checked, water's binding among O on Ru and CO's barrier to burning among O on Rh (with 0.44 of a layer, against the measured 0.5), and the mean absolute error was 0.18 eV (20% of the mean size) in rev-vdW-DF2, 0.33 (37%) in r²SCAN+rVV10, 0.18 (21%) in optB88-vdW and 0.27 (30%) in RPBE. These are too few for a pass.", "A lower arrangement may exist. A fragment that is no step's reactant has seldom had such a start.", "Of 161 random states and tops on covered faces, a search twice as long from another seed found one lower by over 0.1 eV for 29 (18%), by 1.12 eV at most, and only a higher one for 25. It found one for 1 of the 2 that had none.", "In 14 random cases with no spin in the narrower cells, VASP's r²SCAN+rVV10 gave the saddles' heights over their two ends within 0.008 eV of this program's on average (1.0% of their mean size), and 0.04 eV at worst."], "search": "The learned potential PET-MAD relaxed 72 starts, and then 32 changes to the lowest. Some were set aside, as it bonded to a spectator (13 starts). Another learned potential relaxed the lowest again. DFT relaxed 4 of the proposed structures.", "reaction": "0.5 H2(g) → H*", "its_energy_eV": {"covered": {"rev-vdW-DF2": -0.6, "r²SCAN+rVV10": -0.72, "optB88-vdW": -0.55, "RPBE": -0.43, "range": "0.29 eV, 50% of their mean size (0.17 eV without RPBE)", "signs": "agree"}, "clean": {"rev-vdW-DF2": -0.7, "r²SCAN+rVV10": -0.81, "optB88-vdW": -0.67, "RPBE": -0.58}}, "rise_from_the_clean_face_eV": {"rev-vdW-DF2": 0.11, "r²SCAN+rVV10": 0.1, "optB88-vdW": 0.12, "RPBE": 0.15, "range": "0.05 eV, 42% of their mean size (0.02 eV without RPBE)", "signs": "agree"}, "in_rev-vdW-DF2": {"bonded": "H to 3 Mo", "bonded_on_the_clean_face": "H to 3 Mo", "bonds_to_the_slab_Å": {"H1–Mo(s)": [1.92, 1.97, 2.02]}, "bader_charge_e": -0.42, "work_function_eV": {"the_layer_alone": 4.12, "with_it": 4.12}, "wavenumbers_cm-1": "861 981 1195", "to_the_nearest_spectators_Å": ["H1–I(l) 3.24", "H1–I(l) 3.35", "H1–I(l) 3.39"], "structure_Å": "H1 0.00 0.00 0.93; Mo(s) 1.46 0.96 0.02; Mo(s) -0.37 -1.68 -0.11; Mo(s) -1.26 0.93 -0.18; I(l) -1.90 -2.30 2.19; I(l) -2.64 1.60 2.21; I(l) 1.32 2.82 2.28"}, "run_times": ["a search for a fragment's layers with the learned potential PET-MAD (74 atoms): 528 s on 16 vCPUs (AMD EPYC).", "anneals by molecular dynamics, and relaxations with a learned potential, and not DFT (71 atoms): 73 s on one shared H100.", "relaxations with a learned potential, and not DFT, 2 runs (71 to 72 atoms): 1 to 2 s each on one shared H100.", "rev-vdW-DF2 relaxation of a slab in our DFT code, 9 runs (71 to 72 atoms): 49 to 163 s each on 16 vCPUs (AMD EPYC, Intel Xeon).", "rev-vdW-DF2 single point on a slab in our DFT code, with a search for lower electronic states, 3 runs (71 to 72 atoms): 50 to 332 s each on 16 vCPUs (AMD EPYC, Intel Xeon).", "a search for a fragment's poses with the learned potential PET-MAD (65 atoms): 28 s on 16 vCPUs (AMD EPYC).", "a search for a fragment's poses among spectators with the learned potential PET-MAD (72 atoms): 146 s on 16 vCPUs (AMD EPYC).", "r²SCAN+rVV10 single point on a slab in our DFT code, with a search for lower electronic states, 2 runs (71 to 72 atoms): 153 to 229 s each on 16 vCPUs (AMD EPYC, Intel Xeon).", "optB88-vdW single point on a slab in our DFT code, with a search for lower electronic states, 2 runs (71 to 72 atoms): 46 to 80 s each on 16 vCPUs (AMD EPYC, Intel Xeon).", "RPBE single point on a slab in our DFT code, with a search for lower electronic states, 2 runs (71 to 72 atoms): 42 to 56 s each on 16 vCPUs (AMD EPYC, Intel Xeon).", "rev-vdW-DF2 force constants of an adsorbate by finite differences in our DFT code (72 atoms): 87 s on 16 vCPUs (AMD EPYC)."]}